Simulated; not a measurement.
{"title": "PH₂* + H* → PH* + H₂(g), at two bonded surface atoms (Ga–PH₂ and As–H) on GaAs(110)", "sort": "elimination from an adsorbed fragment", "process": "epitaxy on GaAs from the vapour, or its doping, pretreatment or contamination", "equation": "PH₂* + H* → PH* + H₂(g)", "surface": "GaAs(110): unreconstructed, and the face of cleavage rather than the usual one of growth. It is clean but for the reacting site. The site is two bonded surface atoms (Ga and As), of which the first bears PH₂ and the second H. In the equation, * marks a group on the surface.", "series": [{"series": "elimination from an adsorbed fragment, as the reaction changes (crystal: GaAs; face: (110); cover of the other sites: none; site: two bonded surface atoms)", "what_changes": "the reaction", "here": "PH₂* + H* → PH* + H₂(g), at two bonded surface atoms (Ga–PH₂ and As–H)"}, {"series": "elimination from an adsorbed fragment, as the crystal changes (reaction: PH₂* + H* → PH* + H₂(g); face: (110); cover of the other sites: none; site: two bonded surface atoms)", "what_changes": "the crystal", "here": "GaAs, at two bonded surface atoms (Ga–PH₂ and As–H)"}], "method": {"slab": "The slab has 5 atomic layers, and was built at the bulk's r²SCAN+rVV10 lattice constants. Its lowest layer is held, as is the underside's ending of H. The top's reconstruction and cover were chosen, and weren't tested against others. For this record DFT relaxed all but the 24 held atoms of the slab's 76 (Ga₃₀As₃₀PH₁₅), in a periodic cell of 11.98 by 11.30 Å at 90° (1.35 nm²) that is 27.5 Å high.", "dft": "Plane-wave PAW DFT in our DFT code, with a cutoff of 510 eV (around which the plane waves fade out), a 2×2 mesh of k-points shifted from Γ by 0.5 and 0.5 of a step, Gaussian smearing of 0.02 eV and a dipole correction. Each gas is one molecule in a box, at the same cutoff. Structures were converged on r²SCAN+rVV10's own forces, to 0.03 eV/Å unless a doubt says otherwise, by our optimiser, in which a learned potential only chooses the next point. Each energy is then a single point with a search for lower electronic states, magnetic ones included. The values in HSE06-D3(BJ), rev-vdW-DF2, RPBE and ωB97M-V are such single points on r²SCAN+rVV10's structures, and not those methods' own minima or saddles. RPBE has no dispersion term, so can put a state that dispersion binds, as it does a large adsorbed molecule, far too high.", "search": "Paths were searched with the potential PET-MAD (PET-MAD-S 1.6, learned from r²SCAN without spin), with D3(BJ) added. From 4 choices of reacting atoms it relaxed 284 poses with the bonds half made, tried to climb from 6 of them to saddles, and drove the bonds from 30 other starts, and found 8 paths, repeats included. The choices were of these sorts: the group's H leaves with the other site's H; the group's H leaves with the other site's H, and its P atom bonds to that site. 3 of the lowest paths were then tried in DFT. The record gives one that runs downhill from the gas if there is one, and otherwise the lowest, preferring those without side reactions. Each saddle has a negative curvature in DFT, and was followed down on both sides. A lower path, or another reaction altogether, may exist.", "zero_point_terms": "They are harmonic, from the vibrations of 8 atoms at and around the reacting bonds, with all the others held. Each is for r²SCAN+rVV10's own states, and needn't suit a method whose value is between others. "}, "known_errors": ["This sort of step hasn't been checked against measurements. Where 17 of our saddles' energies from the gas were set against experiments, mostly for small molecules on silicon and metals, r²SCAN+rVV10 was off by 0.38 eV on average (70% of their mean size), and too low in 16. On the same structures the error was 0.30 eV (55%) in rev-vdW-DF2, 0.28 eV (51%) in RPBE.", "In 94 random steps of this kind, a second search with two to four times the tries found a path more than 0.1 eV lower, or one with no barrier, in 6, where barriers averaged 1.0 eV. Six slower ones hadn't ended, and neither search can find a mechanism that wasn't among its routes.", "On our structures, mostly of non-metals, VASP's single points repeated 133 of r²SCAN+rVV10's barriers to 0.008 eV on average (1% of their mean size), and 159 reaction energies to 0.012 eV (1%). A finer k-mesh moved such values by under 0.01 eV on average (under 1%), and by 0.17 eV at most.", "Energies are electronic ones, extrapolated to no smearing, with no zero-point, thermal or entropy terms and no spin–orbit coupling. They hold for this slab and coverage, and the slab's size wasn't varied for this case."], "reacting_bonds": {"site_and_mechanism": "the group's H leaves with the other site's H", "bonds_to_form": ["H75–H73"], "bonds_to_break": ["P74–H75", "As2–H73"]}, "outcome": "One saddle was found on the path.", "values": [{"quantity": "barrier", "definition": "The energy of the saddle less that of the surface before the step.", "eV": {"r²SCAN+rVV10": 1.97, "HSE06-D3(BJ)": 2.09, "rev-vdW-DF2": 1.74, "RPBE": 1.88, "ωB97M-V": 2.59}, "agreement": "The slab's 4 methods with dispersion span 0.85 eV, or 43% of r²SCAN+rVV10's value.", "zero_point_term_to_add_eV": {"r²SCAN+rVV10": -0.11}}, {"quantity": "reverse barrier", "definition": "The energy of the saddle less that of the path's end.", "eV": {"r²SCAN+rVV10": 1.01, "HSE06-D3(BJ)": 1.08, "rev-vdW-DF2": 1.05, "RPBE": 1.17, "ωB97M-V": 1.41}, "agreement": "The slab's 4 methods with dispersion span 0.40 eV, or 40% of r²SCAN+rVV10's value.", "zero_point_term_to_add_eV": {"r²SCAN+rVV10": 0.0}}, {"quantity": "reaction energy", "definition": "The energy of the products apart less that of the surface before the step. It's negative where the step releases energy. The surface after was relaxed from this path's end, and may not be in its lowest form.", "eV": {"r²SCAN+rVV10": 1.01, "HSE06-D3(BJ)": 1.08, "rev-vdW-DF2": 0.73, "RPBE": 0.68, "ωB97M-V": 1.24}, "agreement": "The slab's 4 methods with dispersion agree on the sign, and span 0.51 eV, or 50% of r²SCAN+rVV10's value. RPBE, without dispersion, has the same sign as r²SCAN+rVV10.", "zero_point_term_to_add_eV": {"r²SCAN+rVV10": -0.15}}, {"quantity": "reaction energy to the lowest product found", "definition": "The same equation's energy, to the lowest product of a separate search over sites and conformers, which a learned potential proposed and DFT relaxed. No path to that product was calculated. This case's series take this value. Its route or site, before it relaxed: the group's H leaves with the other site's H, and its P atom bonds to that site. In it As2 is bonded to P74, Ga4 and Ga14; P74 is bonded to H76, Ga5 and As2.", "eV": {"r²SCAN+rVV10": 0.83, "HSE06-D3(BJ)": 0.9, "rev-vdW-DF2": 0.65, "RPBE": 0.55, "ωB97M-V": 0.92}, "agreement": "The slab's 4 methods with dispersion agree on the sign, and span 0.27 eV, or 33% of r²SCAN+rVV10's value. RPBE, without dispersion, has the same sign as r²SCAN+rVV10."}, {"quantity": "reaction energy before anything leaves", "definition": "The energy of the path's end less that of the surface before the step.", "eV": {"r²SCAN+rVV10": 0.96, "HSE06-D3(BJ)": 1.01, "rev-vdW-DF2": 0.69, "RPBE": 0.72, "ωB97M-V": 1.17}, "agreement": "The slab's 4 methods with dispersion agree on the sign, and span 0.48 eV, or 50% of r²SCAN+rVV10's value. RPBE, without dispersion, has the same sign as r²SCAN+rVV10.", "zero_point_term_to_add_eV": {"r²SCAN+rVV10": -0.11}}, {"quantity": "desorption energy of what leaves", "definition": "The energy of the products apart less that of the path's end. It includes the surface's relaxation afterwards, and no barrier to it was searched for.", "eV": {"r²SCAN+rVV10": 0.05, "HSE06-D3(BJ)": 0.07, "rev-vdW-DF2": 0.04, "RPBE": -0.04, "ωB97M-V": 0.07}, "agreement": "The slab's 4 methods with dispersion agree on the sign, and span 0.03 eV. RPBE, without dispersion, has the opposite sign to r²SCAN+rVV10.", "zero_point_term_to_add_eV": {"r²SCAN+rVV10": -0.05}}], "rate_constants": {"about": "log₁₀ of rates in s⁻¹ over one saddle at one site, by harmonic transition-state theory. Each takes its method's energies, and r²SCAN+rVV10's quantum vibrations of the atoms that the zero-point terms cover, with those under 50 cm⁻¹ raised to that. The spread is that of the methods with dispersion. It isn't the whole error, since tunnelling, other paths, anharmonic motion and the other atoms' entropy are left out. None is given where a barrier is too low for the theory, or from a molecule that the method binds by under 3kT. They haven't been checked against measurements, and aren't rates of growth or etching.", "tables": [{"of": "From the surface before the step over the saddle.", "rates": [{"celsius": 400, "log10_per_second": {"r²SCAN+rVV10": -1.7, "HSE06-D3(BJ)": -2.6, "rev-vdW-DF2": 0.0, "RPBE": -1.1, "ωB97M-V": -6.4}, "spread_in_decades": 6.4}, {"celsius": 550, "log10_per_second": {"r²SCAN+rVV10": 0.8, "HSE06-D3(BJ)": 0.1, "rev-vdW-DF2": 2.2, "RPBE": 1.4, "ωB97M-V": -3.0}, "spread_in_decades": 5.2}, {"celsius": 700, "log10_per_second": {"r²SCAN+rVV10": 2.6, "HSE06-D3(BJ)": 2.0, "rev-vdW-DF2": 3.8, "RPBE": 3.1, "ωB97M-V": -0.6}, "spread_in_decades": 4.4}]}]}, "states": {"about": "All of these are r²SCAN+rVV10's, unless a key names another method. An atom's number is its place in the cell, and a bonded neighbour is any atom within about 1.3 times the sum of the covalent radii, which at a saddle can be a mere contact. Energies count from the surface before the step, with any arriving gas far away. An imaginary wavenumber is from DFT's curvature along a direction that the optimiser's model gave, so its size is a lower limit. Stiff vibrations are the harmonic ones above 1300 cm⁻¹, of the atoms around the reacting bonds alone. A slab's gap and edges are those of the whole thin slab at its k-points, surface states and underside included, so they aren't the material's own. Those points omit Γ, so they can overstate even the slab's gap, and serve only to compare states. Where a molecule has no bound empty level, its LUMO is a state of its box. The dipole is the whole cell's, and is positive where its positive end is on top.", "in_order": [{"state": "the surface before the step", "is": "a minimum", "energy_eV": 0.0, "lengths_Å": {"H75–H73": 3.79, "P74–H75": 1.42, "As2–H73": 1.51}, "stiff_vibrations_per_cm": [2186, 2354, 2379], "bonded_neighbours_Å": {"As2": "H73 1.51, Ga4 2.43, Ga14 2.46, Ga5 2.54", "H73": "As2 1.51", "P74": "H75 1.42, H76 1.43, Ga5 2.34", "H75": "P74 1.42"}, "bader_charges_e": {"As2": -0.29, "H73": -0.21, "P74": 0.73, "H75": -0.51}, "gap_eV": {"r²SCAN+rVV10": 1.79, "HSE06-D3(BJ)": 2.18}, "band_edges_from_the_vacuum_eV": {"r²SCAN+rVV10": {"highest_filled": -5.5, "lowest_empty": -3.71}, "HSE06-D3(BJ)": {"highest_filled": -5.69, "lowest_empty": -3.51}}, "dipole_e_Å": -0.14}, {"state": "the path's start", "is": "a minimum", "energy_eV": 0.01, "lengths_Å": {"H75–H73": 3.47, "P74–H75": 1.43, "As2–H73": 1.51}}, {"state": "the saddle", "is": "a saddle", "energy_eV": 1.97, "lengths_Å": {"H75–H73": 0.94, "P74–H75": 1.7, "As2–H73": 1.88}, "angles_deg": {"P74–H75–H73": 127, "As2–H73–H75": 135}, "imaginary_wavenumber_per_cm": 662, "stiff_vibrations_per_cm": [1668, 2352], "bonded_neighbours_Å": {"As2": "H73 1.88, Ga4 2.41, Ga14 2.43, Ga5 2.48", "H73": "H75 0.94, As2 1.88", "P74": "H76 1.43, H75 1.70, Ga5 2.44, As8 2.85", "H75": "H73 0.94, P74 1.70"}, "bader_charges_e": {"As2": -0.63, "H73": 0.07, "P74": 0.37, "H75": -0.15}, "gap_eV": {"r²SCAN+rVV10": 1.64, "HSE06-D3(BJ)": 2.03}, "dipole_e_Å": -0.03, "other_bonds_since_the_reactants": "As8–P74 formed"}, {"state": "the path's end", "is": "a minimum", "energy_eV": 0.96, "lengths_Å": {"H75–H73": 0.74, "P74–H75": 3.08, "As2–H73": 3.55}, "stiff_vibrations_per_cm": [2363, 4395], "bonded_neighbours_Å": {"As2": "Ga4 2.39, Ga14 2.42, Ga5 2.48", "H73": "H75 0.74", "P74": "H76 1.42, As8 2.37, Ga5 2.54", "H75": "H73 0.74"}, "bader_charges_e": {"As2": -0.64, "H73": 0.0, "P74": 0.23, "H75": -0.01}, "gap_eV": {"r²SCAN+rVV10": 1.64, "HSE06-D3(BJ)": 2.03}, "dipole_e_Å": -0.11, "other_bonds_since_the_reactants": "As8–P74 formed"}, {"state": "the surface after the step", "is": "a minimum", "stiff_vibrations_per_cm": [2364], "bonded_neighbours_Å": {"As2": "Ga4 2.39, Ga14 2.42, Ga5 2.48", "P74": "H76 1.42, As8 2.37, Ga5 2.54"}, "bader_charges_e": {"As2": -0.64, "P74": 0.23}, "gap_eV": {"r²SCAN+rVV10": 1.62, "HSE06-D3(BJ)": 2.02}, "band_edges_from_the_vacuum_eV": {"r²SCAN+rVV10": {"highest_filled": -5.41, "lowest_empty": -3.79}, "HSE06-D3(BJ)": {"highest_filled": -5.58, "lowest_empty": -3.57}}, "dipole_e_Å": -0.13, "other_bonds_since_the_reactants": "As8–P74 formed"}, {"state": "the leaving gas", "is": "a molecule of H₂", "lengths_Å": {"H75–H73": 0.74}, "stiff_vibrations_per_cm": [4431], "bonded_neighbours_Å": {"H73": "H75 0.74", "H75": "H73 0.74"}, "bader_charges_e": {"H73": 0.0, "H75": 0.0}, "homo_lumo_gap_eV": {"r²SCAN+rVV10": 10.91, "HSE06-D3(BJ)": 11.49}}]}, "structures": {"about": "Positions in Å of the reacting groups and the atoms that hold them, with the vacuum along +z. The slab is periodic in its plane, so two bonded atoms may be printed a cell apart. The minima and saddles are r²SCAN+rVV10's.", "the path's start": "As2 4.04 1.45 15.13; Ga4 1.83 2.42 14.81; Ga5 6.21 2.77 15.37; As8 3.98 6.80 15.50; Ga14 4.01 -0.10 13.21; H73 3.85 0.49 16.28; P74 5.95 4.00 17.35; H75 5.71 2.80 18.08; H76 7.35 3.96 17.62", "the saddle": "As2 4.01 1.20 15.27; Ga4 1.95 2.38 14.85; Ga5 5.86 2.86 15.15; As8 4.11 6.74 15.41; Ga14 3.98 -0.18 13.27; H73 4.24 1.83 17.03; P74 4.44 4.18 16.63; H75 4.33 2.68 17.43; H76 5.25 4.75 17.65", "the path's end": "As2 3.97 1.20 15.50; Ga4 1.95 2.33 14.88; Ga5 5.69 2.95 15.20; As8 4.18 6.72 15.21; Ga14 4.00 -0.02 13.41; H73 5.70 2.26 18.41; P74 4.45 4.75 16.51; H75 5.66 2.95 18.69; H76 5.44 5.34 17.34"}, "run_times": ["relaxations with the learned potential PET-MAD and D3(BJ) (76 atoms): 26 s on 8 vCPUs (AMD EPYC).", "search for the step's paths with the learned potential PET-MAD and D3(BJ) (76 atoms): 3,031 s on 16 vCPUs (Intel Xeon).", "r²SCAN+rVV10 relaxation in our DFT code, with the learned potential PET-MAD choosing the steps, 5 runs (74 to 76 atoms): 72 to 327 s each on 16 vCPUs (AMD EPYC, Intel Xeon).", "r²SCAN+rVV10 single point in our DFT code, with a search for lower electronic states, 9 runs (74 to 76 atoms): 142 to 887 s each on 16 vCPUs (AMD EPYC, AMD EPYC 9755, Intel Xeon).", "r²SCAN+rVV10 search for saddles and their ends in our DFT code, with the learned potential PET-MAD choosing the steps (76 atoms): 7,609 s on 16 vCPUs (Intel Xeon).", "search for the lowest product with the learned potential PET-MAD and D3(BJ) (76 atoms): 95 s on 16 vCPUs (AMD EPYC).", "r²SCAN+rVV10 relaxation of a molecule in our DFT code, with the learned potential PET-MAD choosing the steps (2 atoms): 11 s on 8 vCPUs (AMD EPYC 9755).", "r²SCAN+rVV10 single point of a molecule in our DFT code, with a search for lower electronic states (2 atoms): 23 s on 8 vCPUs (AMD EPYC 9755).", "rev-vdW-DF2 single point in our DFT code, with a search for lower electronic states, 2 runs (74 to 76 atoms): 122 to 123 s each on 16 vCPUs (AMD EPYC).", "RPBE single point in our DFT code, with a search for lower electronic states, 2 runs (74 to 76 atoms): 76 to 115 s each on 16 vCPUs (AMD EPYC).", "HSE06-D3(BJ) single point in our DFT code, with a search for lower electronic states, 2 runs (74 to 76 atoms): 22 s each on one H100.", "ωB97M-V single point in our DFT code, with a search for lower electronic states, 2 runs (74 to 76 atoms): 63 to 64 s each on one H100.", "rev-vdW-DF2 single point of a molecule in our DFT code, with a search for lower electronic states (2 atoms): 10 s on 8 vCPUs (AMD EPYC).", "RPBE single point of a molecule in our DFT code, with a search for lower electronic states (2 atoms): 11 s on 8 vCPUs (AMD EPYC).", "HSE06-D3(BJ) single point of a molecule in our DFT code, with a search for lower electronic states (2 atoms): 19 s on 8 vCPUs (AMD EPYC).", "ωB97M-V single point of a molecule in our DFT code, with a search for lower electronic states (2 atoms): 29 s on 8 vCPUs (AMD EPYC).", "rev-vdW-DF2 single points on 3 structures in our DFT code, with a search for lower electronic states (76 atoms): 213 s on 16 vCPUs (AMD EPYC).", "RPBE single points on 3 structures in our DFT code, with a search for lower electronic states (76 atoms): 440 s on 16 vCPUs (Intel Xeon 6975P-C).", "HSE06-D3(BJ) single points on 3 structures in our DFT code, with a search for lower electronic states (76 atoms): 69 s on one H100.", "ωB97M-V single points on 3 structures in our DFT code, with a search for lower electronic states (76 atoms): 191 s on one H100.", "r²SCAN+rVV10 force constants by finite differences in our DFT code, 4 runs (74 to 76 atoms): 552 to 1,211 s each on 16 vCPUs (AMD EPYC, Intel Xeon).", "r²SCAN+rVV10 force constants by finite differences in our DFT code (2 atoms): 42 s on 8 vCPUs (AMD EPYC)."]}